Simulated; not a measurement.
{"formula": "NiPt3Ag2", "space_group": "P-3m1", "property": "relaxed structure and formation energy", "method": {"name": "r²SCAN", "program": "our DFT code", "known_error": "On magnetic metals in our tests, it missed measured formation enthalpies by 0.08 eV per atom and volumes by 2% on average. Its competing phases and elements may have used any of our builds. Put on one zero, their energies agreed within 0.13 meV per atom in nine of ten, but about one magnetic run in fifty ended in another state."}, "notes": ["A learned potential took the relaxation's first steps, and DFT finished it. No distortion of lower symmetry was looked for, except any that an order of spins or orbitals brings, so the crystal may be unstable against one.", "The values with spin–orbit coupling rest on a further run, with no atom moved and the spins started along c. All the others leave it out. In our tests on six compounds, our DFT code and VASP differed by 0.01 eV per atom on average in the coupling's effect on the formation energy.", "The hull is built from a list of measured and predicted phases of these elements, in the same method. Most of those were relaxed by a learned potential and then loosely by DFT, which in a few left the potential's cell as it was.", "In our tests the cohesive energies of 22 transition metals missed by 0.4 eV per atom on average, and a compound carries its elements' errors in proportion.", "The states at the Fermi level are averaged over about 0.1 eV.", "A label such as Pt1 counts that element's sites, in the structure's order.", "The formation energy is relative to ferromagnetic fcc Ni, fcc Pt and fcc Ag.", "Our list of phases has no other structure of this formula, so none was compared.", "r²SCAN can give a metal moments that are too large, or that the real one lacks, and can choose the wrong order."], "caution": "Some of these results are doubtful; see the notes after them.", "structure": {"cell": {"a": 2.775, "c": 13.675}, "sites": [["Ni", "1a", 0, 0, 0], ["Pt", "1b", 0, 0, 0.5], ["Pt", "2d", "1/3", "2/3", 0.1485], ["Ag", "2d", "1/3", "2/3", 0.6744]], "relaxed_in": "r²SCAN", "before_relaxation": {"source": "a calculated one from the Open Quantum Materials Database", "space_group": "P-3m1", "cell": {"a": 2.79, "c": 13.789}, "sites": [["Ni", "1a", 0, 0, 0], ["Pt", "1b", 0, 0, 0.5], ["Pt", "2d", "1/3", "2/3", 0.1495], ["Ag", "2d", "1/3", "2/3", 0.6743]]}}, "values": {"formation_energy_eV_per_atom": -0.083, "energy_above_hull_meV_per_atom": 15, "cohesive_energy_eV_per_atom": 4.66, "band_gap_eV": 0.0, "states_at_fermi_level_per_eV_per_atom": 0.56, "unenhanced_sommerfeld_coefficient_mJ_per_K2_per_mol_of_atoms": 1.33, "density_g_per_cm3": 15.65, "volume_Å3_per_atom": 15.2, "magnetic_order": "ferromagnetic", "kind_of_order_is_decided_in_this_method": false, "net_moment_μB_per_formula_unit": 1.53, "formation_energy_with_spin_orbit_eV_per_atom": -0.069, "band_gap_with_spin_orbit_eV": 0.0, "states_at_fermi_level_with_spin_orbit_per_eV_per_atom": 0.62, "dimensions_of_bonding": 3, "is_polar": false, "nearest_neighbours_Å": {"Ni–Pt": 2.59, "Ag–Ag": 2.77, "Pt–Pt": 2.77}, "neighbours": {"Ni": "6 Pt at 2.59 Å and 6 Ni at 2.77 Å [cuboctahedron]", "Pt1": "6 Pt at 2.77 Å and 6 Ag at 2.87 Å [cuboctahedron]", "Pt2": "3 Ni at 2.59 Å, 6 Pt at 2.77 Å and 3 Ag at 2.90 Å [cuboctahedron]", "Ag": "6 Ag at 2.77 Å and 6 Pt (3 at 2.87 and 3 at 2.90 Å) [cuboctahedron]"}, "lowest_mixture_of_other_formulas": [{"formula": "PtAg", "space_group": "R-3m", "share_of_atoms": 0.667, "formation_energy_eV_per_atom": -0.082, "structure_is_from": "the Materials Project"}, {"formula": "NiPt", "space_group": "P4/mmm", "share_of_atoms": 0.333, "formation_energy_eV_per_atom": -0.132, "structure_is_from": "the Materials Project"}], "energy_above_that_mixture_meV_per_atom": 15}, "notes_on_the_results": {"notes": ["The magnetic order is undecided, since the lowest states are too close to rank with confidence."]}, "run_times": {"relaxation_and_ground_state": ["The learned potential PET-OMat, first guess at the structure, which DFT may not use (6 atoms): 8 s on 4 vCPUs (AMD EPYC).", "Our DFT code, r²SCAN single point, 7 runs (6 atoms): from 10 s (576 k-points, light settings) to 51 s (972 k-points, spin-polarised) on 4 vCPUs (AMD EPYC), summing to 2.8 min.", "Our DFT code, r²SCAN single point, 7 runs (spin-polarised): from 14 s (12 atoms, 392 k-points, light settings) to 59 s (24 atoms, 144 k-points, light settings) on 16 vCPUs (AMD EPYC), summing to 4.2 min.", "Our DFT code, r²SCAN relaxation, 2 runs (6 atoms, spin-polarised, 4 steps): 10 s (441 k-points) and 12 s (972 k-points) on 16 vCPUs (AMD EPYC).", "Our DFT code, r²SCAN single point with band energies (6 atoms, 1,200 k-points, bands at 231 k-points, spin-polarised): 18 s on 16 vCPUs (AMD EPYC).", "Our DFT code, r²SCAN single point with density of states (6 atoms, 324 k-points, 2,592-point k-mesh for the density of states, spin-polarised): 17 s on 16 vCPUs (AMD EPYC).", "Our DFT code, r²SCAN+SOC single point with density of states (6 atoms, 324 k-points, 2,592-point k-mesh for the density of states): 35 s on 16 vCPUs (AMD EPYC).", "Together these used 1.7 vCPU-hours."]}}